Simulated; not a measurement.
{"formula": "PaBrCl4", "space_group": "Pnnm", "property": "Bader charges", "method": {"name": "r²SCAN+rVV10, with Bader's analysis of the density", "program": "our DFT code", "known_error": "In our tests on over 100 crystals, our DFT code's and VASP's mean charges of an element differed by 0.01 e in the median, and by about 0.3 e at most, in perchlorates, where our DFT code's match a calculation with all the electrons."}, "notes": ["A Bader charge is not an oxidation state: in a salt it's usually smaller, and in an alloy it also counts how the atoms share the space.", "Our own script averages the atoms' charges, and gives any maximum of the density on a bond between two like atoms of a non-metal or metalloid to those atoms.", "The values leave out spin–orbit coupling.", "The remaining notes are on the crystal's structure and ground state.", "Few compounds of Pa have been made, so a missing competing phase is likelier than usual.", "Where empty 5f levels set the gap, that in r²SCAN+rVV10 can be far narrower than a hybrid functional's, and we haven't tested it against measurement.", "With spin–orbit coupling a gap in r²SCAN+rVV10 is usually too narrow, so it needn't be nearer the real one than the gap without."], "values": {"mean_charges_e": {"Pa": 2.6, "Br": -0.56, "Cl": -0.51}, "mean_basin_volumes_Å3": {"Pa": 18.3, "Br": 38.9, "Cl": 33.6}}, "structure": {"cell": {"a": 6.904, "b": 10.916, "c": 5.714}, "sites": [["Pa", "2a", 0, 0, 0], ["Br", "2b", 0, 0, 0.5], ["Cl", "4g", 0.1791, 0.1982, 0], ["Cl", "4g", 0.3132, 0.8875, 0]], "relaxed_in": "r²SCAN+rVV10", "starting_structure": "a calculated one from the Alexandria database"}, "ground_state": {"method": "r²SCAN+rVV10", "program": "our DFT code", "energy_above_hull_meV_per_atom": 76, "magnetic_order": "none"}, "notes_on_the_results": {"notes": ["The basins leave out 11% of the cell, where the density is under 0.001 electrons per bohr³.", "The remaining notes are on the crystal's structure and ground state.", "The crystal's relaxation began in space group P2_1/c with 12 atoms in the primitive cell, and ended within 0.03 Å of the higher symmetry of space group Pnnm."]}, "run_times": {"this_property": ["Our DFT code, r²SCAN+rVV10 single point with Bader charges (12 atoms, 108 k-points): 1.9 min on 4 vCPUs (Intel Xeon)."]}}